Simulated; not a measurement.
{"formula": "Ba5Sb", "space_group": "P4/mmm", "property": "plasma frequency and Fermi velocity", "method": {"name": "r²SCAN", "program": "The DFT code and BoltzTraP2 26.3.1", "known_error": "In our tests on 28 metals, its plasma frequencies missed the measured ones by 13% in the median and were mostly too high, most of all in the magnets Fe and FeSn, at 1.7 and 2.6 times the measured."}, "notes": ["BoltzTraP2 interpolated the bands from 3844 irreducible k-points. The sums over the Fermi surface are at 300 K, without spin–orbit coupling. The plasma frequency is Drude's, unscreened. All electrons are taken to have one mean free path λ, which isn't calculated. Correlations that make electrons heavier are left out.", "These are the figures of the magnetic order that is given, and can change much with that order."], "caution": "Some of these results are doubtful; see the notes after them.", "values": {"plasma_frequency_eV": 1.31, "rms_fermi_velocity_1e5_m_per_s": 2.81, "resistivity_times_mean_free_path_1e-16_ohm_m2": 91.0, "lowest_plasma_frequency_eV": 0.1, "highest_plasma_frequency_eV": 1.6, "resistivity_times_mean_free_path_along_best_axis_1e-16_ohm_m2": 60.9, "resistivity_times_mean_free_path_along_worst_axis_1e-16_ohm_m2": null}, "structure": {"cell": {"a": 4.376, "c": 18.459}, "sites": [["Ba", "1a", 0, 0, 0], ["Ba", "2g", 0, 0, 0.4038], ["Ba", "2h", 0.5, 0.5, 0.1933], ["Sb", "1d", 0.5, 0.5, 0.5]], "relaxed_in": "r²SCAN", "starting_structure": "a calculated one from the Alexandria database"}, "ground_state": {"method": "r²SCAN", "program": "dft", "energy_above_hull_meV_per_atom": null, "magnetic_order": "antiferromagnetic"}, "notes_on_the_results": {"notes": ["The plasma frequency is 1.60 eV in the ab plane and 0.10 along c, with a root mean square of 1.31. On their own k-mesh, these sums have 0.49 states per eV and atom at the Fermi level.", "The resistivity times λ is 60.9 × 10⁻¹⁶ Ω m² in the ab plane and 9300 along c, with a harmonic mean of 91.0. A product of over 999 isn't given as a value, since it is only rough, and the k-mesh's noise can make it far too low.", "A plasma frequency under 0.2 eV may be mostly the k-mesh's noise.", "The remaining notes are on the crystal's structure and ground state.", "Each spin is spread over several atoms or lies between them. The spin density's absolute value adds up to 2.60 μB per formula unit, and the moments within atomic spheres, without their signs, to 0.33. The state that counts as parallel spins has a net moment of 1.05 μB per formula unit, though part of that state's own spin density is opposed, so that its absolute value adds up to 2.62. DFT often gives a metal weak moments that the real one lacks, so this one's may not be real."]}, "run_times": {"this_property": ["r²SCAN single point with band energies, 3 runs (12 atoms, 128 k-points, spin-polarised): from 3.4 min (bands at 108 k-points) to 4.9 min (bands at 49 k-points) on 4 vCPUs (Intel Xeon), summing to 12 min.", "r²SCAN single point with band energies, 14 runs (12 atoms, 128 k-points, spin-polarised): from 64 s (bands at 260 k-points) to 16 min (bands at 961 k-points) on 16 vCPUs (Intel Xeon), summing to 64 min.", "BoltzTraP2, band interpolation and Boltzmann transport, 6 runs (12 atoms): from 2 s (24 bands, 49 irreducible k-points) to 25 s (24 bands, 1,452 irreducible k-points) on 4 vCPUs (AMD EPYC), summing to 52 s.", "BoltzTraP2, band interpolation and Boltzmann transport (12 atoms, 24 bands, 3,844 irreducible k-points): 98 s on 32 vCPUs (AMD EPYC).", "Together these used 19 vCPU-hours."]}}